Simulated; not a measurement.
{"material": "amorphous InGaZnO₄", "defect": "Te in place of Ga", "method": "These results are calculated by density functional theory, in the hybrid HSE06 unless a key names another functional. The film is modelled by 6 periodic cells, with no surface, which were chosen from 8 for a low energy and a wide gap. First the learned potential PET-MAD-S 1.6 quenched them from the melt at about 60 K/ps, with springs to keep hot anions from pairing. r²SCAN then aged each by keeping whichever of over 100 local disturbances lowered it, and r²SCAN+rVV10 relaxed it to zero stress. Plain r²SCAN then relaxed its atoms once more. Each site is a random Ga atom of a cell. The film only relaxes about the defect, and isn't melted or annealed with it, so an impurity that was there during growth may be bonded otherwise. Our plane-wave PAW DFT code relaxed each charge at fixed volume and spin, first in r²SCAN (500 eV) from distorted starts and from the neighbouring charges' structures, and then in HSE06 (450 eV) from the best of those, at the k-point (¼, ¼, ¼), with Γ too for the band edges. Spin–orbit coupling and zero-point motion are left out. Charged cells have Kumagai and Oba's correction, and vertical levels that of Gake et al., both in our own code, with the film's dielectric constants from perturbation theory in r²SCAN, at Γ in one to three of its cells.", "known_error": "In our tests, mostly on vacancies, H and main-group guests in oxides and nitrides, a site's thermodynamic level in HSE06 moved by 0.05 eV in VASP at the same structures (root mean square), by 0.2 in a cell four times as large, and by 0.2 with 60% more starts, which moved a mean of six sites by 0.1. Most hardly moved, and a few by 1 eV or more. Those starts moved HSE06's vertical levels by 0.4 eV, and formation energies in both HSE06 and r²SCAN by 0.2, apart from two sites in Si₃N₄. Where we compared them, HSE06's gaps of such cells lay from about 1.5 eV under measured ones (SiO₂ and AlN) to about 1 over (Nb₂O₅), so whether a level near an edge is in a real film's gap isn't settled.", "check_against_measurements": "In HSE06, eleven vertical levels in amorphous oxides were 0.9 eV from measured absorption, photoemission and detrapping energies (root mean square), which misses our bar of 0.6, though an absorption also has the attraction that these leave out. The error in a change was 1.2 eV, against 2.1 for predicting none. HSE06's thermodynamic levels in two silicate glasses failed against redox potentials in melts: under 80% of pairs were in order, and changes were worse than predicting none. A melt compensates each charge and these cells don't, and the errors follow the defect's charge, by about 1 eV for each unit.", "definitions": "A level is the Fermi level at which two relaxed charges are equal in energy, whatever barrier lies between them. A vertical level keeps the atoms of its first charge, and has no attraction between electron and hole. Each method's edges are its own highest filled and lowest empty levels of the same cell with nothing added. They can be tail states, and they and the film's own traps can lie on the miscoordinated atoms that a fast quench leaves. U is the level at which a charge gains an electron less that at which it loses one. It is given only at sites where every carrier is on or beside the defect, and the spin on the Te changes in both steps with no bond between anions made or broken, so its mean needn't be the difference of the mean levels. A carrier counts as spread if under about half of it lies in a sphere of 15 atoms' volume. So small a cell can't hold a shallow, hydrogen-like state. A state with no unpaired electron is spin-restricted. Each method has its own state of each charge, which is the lowest that it found, except that one with a spread carrier has to be 0.7 eV lower to count, and one with a carrier trapped elsewhere 0.5 eV. Charges that weren't tried can be lower, as the film itself can trap further carriers. A bond is any contact within 0.45 Å of the covalent radii's sum that no third atom bridges at over 80°. Formation energies have the Fermi level at the method's own valence edge, and exchange atoms with trigonal Te and α-Ga. They leave out what the glass itself gained, where undoing the defect shows a gain. If the Te held all the change, its formal valence would be the charge plus 3.", "charges_tried": ["+3", "+2", "+1", "0"], "sites": 6, "levels": [{"charges": "+3/+2", "above_valence_edge_in_hse06_ev": {"mean": 1.92, "standard_deviation": 0.22, "sites": 6}, "below_conduction_edge_in_hse06_ev": {"mean": 0.77, "standard_deviation": 0.32, "sites": 6}, "above_valence_edge_by_site_in_hse06_ev": [1.85, 2.1, 1.76, 1.63, 2.23, 1.96], "above_valence_edge_in_r2scan_ev": {"mean": 0.89, "standard_deviation": 0.18, "sites": 6}}, {"charges": "+2/+1", "above_valence_edge_in_hse06_ev": {"mean": 1.04, "standard_deviation": 0.17, "sites": 6}, "below_conduction_edge_in_hse06_ev": {"mean": 1.65, "standard_deviation": 0.12, "sites": 6}, "above_valence_edge_by_site_in_hse06_ev": [1.05, 1.05, 0.91, 1.12, 0.81, 1.31], "above_valence_edge_in_r2scan_ev": {"mean": 0.25, "standard_deviation": 0.11, "sites": 6}}, {"charges": "+1/0", "above_valence_edge_in_hse06_ev": {"mean": 3.7, "standard_deviation": 0.08, "sites": 3}, "below_conduction_edge_in_hse06_ev": {"mean": -0.95, "standard_deviation": 0.06, "sites": 3}, "above_valence_edge_by_site_in_hse06_ev": [3.78, null, 3.62, 3.69, null, null], "above_valence_edge_in_r2scan_ev": {"mean": 2.73, "standard_deviation": 0.08, "sites": 3}, "notes_on_hse06": ["At 3 of the 6 sites it lies above the conduction edge, so charge 0 is at best metastable.", "At 3 of the 6 sites there is no value, as a carrier is spread over the cell at charge 0."]}, {"charges": "+3/+1", "above_valence_edge_in_hse06_ev": {"mean": 1.48, "standard_deviation": 0.12, "sites": 6}, "below_conduction_edge_in_hse06_ev": {"mean": 1.21, "standard_deviation": 0.18, "sites": 6}, "above_valence_edge_by_site_in_hse06_ev": [1.45, 1.58, 1.33, 1.38, 1.52, 1.63], "above_valence_edge_in_r2scan_ev": {"mean": 0.57, "standard_deviation": 0.07, "sites": 6}}], "vertical_levels": [{"from_charge": "+2", "to_charge": "+3", "above_valence_edge_in_hse06_ev": {"mean": 0.05, "standard_deviation": 0.28, "sites": 6}, "below_conduction_edge_in_hse06_ev": {"mean": 2.64, "standard_deviation": 0.31, "sites": 6}, "above_valence_edge_by_site_in_hse06_ev": [-0.22, -0.26, -0.09, 0.13, 0.3, 0.42], "notes_on_hse06": ["At 3 of the 6 sites it lies within the valence band."]}, {"from_charge": "+2", "to_charge": "+1", "above_valence_edge_in_hse06_ev": {"mean": 2.32, "standard_deviation": 0.2, "sites": 6}, "below_conduction_edge_in_hse06_ev": {"mean": 0.37, "standard_deviation": 0.2, "sites": 6}, "above_valence_edge_by_site_in_hse06_ev": [2.19, 2.14, 2.14, 2.49, 2.38, 2.61]}, {"from_charge": "+1", "to_charge": "+2", "above_valence_edge_in_hse06_ev": {"mean": -0.11, "standard_deviation": 0.18, "sites": 6}, "below_conduction_edge_in_hse06_ev": {"mean": 2.8, "standard_deviation": 0.17, "sites": 6}, "above_valence_edge_by_site_in_hse06_ev": [0.03, 0.02, -0.25, -0.26, -0.29, 0.11], "notes_on_hse06": ["At 3 of the 6 sites it lies within the valence band."]}, {"from_charge": "0", "to_charge": "+1", "above_valence_edge_in_hse06_ev": {"mean": 1.69, "standard_deviation": 0.61, "sites": 3}, "below_conduction_edge_in_hse06_ev": {"mean": 1.06, "standard_deviation": 0.62, "sites": 3}, "above_valence_edge_by_site_in_hse06_ev": [2.32, null, 1.64, 1.1, null, null], "notes_on_hse06": ["At 3 of the 6 sites there is no value, as a carrier lay away from the defect, the orbital nearest the gap wasn't the defect's, the changed state wasn't found on it, or a calculation failed. The mean leaves such sites out."]}], "u_by_charge_in_hse06_ev": {"+2": {"mean": -0.88, "standard_deviation": 0.32, "sites": 6}, "+1": {"mean": 2.67, "standard_deviation": 0.09, "sites": 3}}, "states_in_hse06": [{"charge": "+3", "sites_where_it_is_the_lowest_of_the_charges_tried_somewhere_in_the_gap": 6, "sites_by_unpaired_electrons": {"0": 6}, "bonds_of_the_added_Te": {"O": {"mean_number": 5.7, "mean_length_angstrom": 1.93}}, "formation_energy_in_r2scan_ev": {"mean": 0.67, "standard_deviation": 0.84, "sites": 6}}, {"charge": "+2", "sites_by_where_its_carriers_lie": {"on or beside the defect": 6}, "sites_where_it_is_the_lowest_of_the_charges_tried_somewhere_in_the_gap": 0, "sites_by_unpaired_electrons": {"1": 6}, "sites_by_element_with_most_spin": {"Te": 5, "O": 1}, "spin_on_the_added_Te_where_the_state_has_unpaired_electrons": {"mean": 0.26, "standard_deviation": 0.01, "sites": 6}, "bonds_of_the_added_Te": {"O": {"mean_number": 5.2, "mean_length_angstrom": 2.0}}, "formation_energy_in_r2scan_ev": {"mean": 1.56, "standard_deviation": 0.88, "sites": 6}}, {"charge": "+1", "sites_by_where_its_carriers_lie": {"on or beside the defect": 6}, "sites_where_it_is_the_lowest_of_the_charges_tried_somewhere_in_the_gap": 6, "sites_by_unpaired_electrons": {"0": 6}, "bonds_of_the_added_Te": {"O": {"mean_number": 4.5, "mean_length_angstrom": 2.02}, "Ga": {"mean_number": 0.2, "mean_length_angstrom": 2.86}, "Zn": {"mean_number": 0.2, "mean_length_angstrom": 3.02}}, "formation_energy_in_r2scan_ev": {"mean": 1.82, "standard_deviation": 0.79, "sites": 6}}, {"charge": "0", "sites_by_where_its_carriers_lie": {"on or beside the defect": 3, "some spread over the cell": 3}, "sites_where_it_is_the_lowest_of_the_charges_tried_somewhere_in_the_gap": 0, "sites_by_unpaired_electrons": {"1": 3}, "sites_by_element_with_most_spin": {"Te": 3}, "spin_on_the_added_Te_where_the_state_has_unpaired_electrons": {"mean": 0.46, "standard_deviation": 0.15, "sites": 3}, "bonds_of_the_added_Te": {"O": {"mean_number": 4.3, "mean_length_angstrom": 2.12}, "Ga": {"mean_number": 0.3, "mean_length_angstrom": 2.75}}, "formation_energy_in_r2scan_ev": {"mean": 4.64, "standard_deviation": 0.49, "sites": 3}}], "film": {"cells": 6, "atoms_in_a_cell": {"Ga": 15, "In": 15, "O": 60, "Zn": 15}, "atoms_of_all_its_cells_by_number_of_bonds_in_r2scan": {"Ga": {"4": 48, "5": 37, "6": 5}, "In": {"5": 43, "6": 47}, "O": {"2": 1, "3": 147, "4": 210, "5": 2}, "Zn": {"3": 1, "4": 60, "5": 28, "6": 1}}, "density_in_r2scan_rvv10_g_per_cm3": 6.09, "static_dielectric_constant_in_r2scan": 12.78, "electronic_dielectric_constant_in_r2scan": 4.14, "gap_in_hse06_ev": 2.69, "gap_in_r2scan_ev": 1.5, "cells_found_to_trap_one_hole_stably_with_nothing_added_in_hse06": "6 of 6", "level_of_that_hole_above_valence_edge_in_hse06_ev": {"mean": 0.62, "standard_deviation": 0.11, "sites": 6}, "cells_found_to_trap_one_electron_stably_with_nothing_added_in_hse06": "0 of 6"}, "run_times": ["a batch of r²SCAN relaxations in our DFT code, 122 runs (105 atoms): 16 to 1,962 s each on 16 vCPUs (AMD EPYC, Intel Xeon).", "a batch of r²SCAN single points in our DFT code, 6 runs (105 atoms): 10 to 14 s each on 16 vCPUs (AMD EPYC).", "a batch of HSE06 relaxations in our DFT code, 37 runs (105 atoms): 83 to 1,109 s each on 16 vCPUs (AMD EPYC).", "a batch of HSE06 single points in our DFT code, 12 runs (105 atoms): 35 to 631 s each on 16 vCPUs (AMD EPYC)."]}